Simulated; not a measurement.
{"layers_of": "NO", "formula": "NO", "series": "Only the coverage changes.", "face": "Al₃Ti(110)", "about": "Part of a network of reactions for the thermal atomic layer deposition of Al3Ti on itself. The slab was cut from the crystal at rev-vdW-DF2's lattice (a = 3.833, c = 8.610 Å), and is 8.1 Å thick, with its lowest 57% of atoms held and Al outermost. In rev-vdW-DF2 it had the lowest surface energy of 23 endings of 9 low-index faces that aren't polar, each in its smallest cell, at chemical potentials midway between those of the film's equilibria with its two neighbouring solids. In rev-vdW-DF2's tests of this slab with Cl, CO and an adatom, a finer k-mesh than the energies' moved an energy of adsorption by up to 0.03 eV (1.9%), a wider cell (where the site was the same) by 0.007 eV (0.5%), and more held layers by 0.07 eV (4.5%), where the percentages are of those energies' mean size.", "method": "Plane-wave PAW DFT in our DFT code. rev-vdW-DF2 made the structures and vibrations, from starts that learned potentials proposed, and r²SCAN+rVV10, optB88-vdW and RPBE are single points on those structures. optB88-vdW is close kin to rev-vdW-DF2, so their agreement shows little. RPBE has no dispersion, so it binds large fragments too weakly, to the slab and to each other. A star marks what is adsorbed. Energies are electronic, with no zero-point energy unless they say so. PET-MAD ran with D3 dispersion. The slab is Al66Ti18, with its lowest 48 atoms held, in a cell of 1.40 nm² by 25 Å, with a dipole correction. Its k-mesh is 2×2 shifted for structures and 3×3 shifted for energies, which are extrapolated from a Gaussian smearing of 0.2 eV. Each energy had a search for lower electronic states. rev-vdW-DF2's also tested for a magnet, and the other methods have spin only where it found one. Each layer is the lowest that was found with every copy whole and touching the slab, and with no atom of the slab over about 1.8 Å from its site. It has to repeat with the cell, so an order that doesn't fit is missed. Copies may not come within bonding distance, of about 1.25 single bonds, except by metal, Si or B atoms, or as bare P. Nothing here tests a layer against breaking up, or against a compound of the film.", "known_errors": ["Against 9 binding energies of H, O and small molecules on Ru, Rh and Ir, derived from measurements, the mean absolute error was 0.33 eV (29% of the mean size) in rev-vdW-DF2, 0.49 (43%) in r²SCAN+rVV10, 0.33 (29%) in optB88-vdW and 0.29 (25%) in RPBE. In rev-vdW-DF2, all of them were too strong. RPBE's error is mostly that of NH₃ and two alkanes, which it binds too weakly or not at all. In rev-vdW-DF2, 7 differences between them of over 0.2 eV (0.61 on average) were 25% off, and 100% had the right sign. So rev-vdW-DF2 missed our pass mark (0.2 eV and 25%, with differences under 50% off and 85% right in sign). Trends between faces are barely tested. No measured case had a halogen, a precursor or a large ligand, or was on Mo or a compound.", "Against the 7 densest layers seen in vacuum on Ru and Rh, the mean absolute error was 0.10 of a layer (17% of the mean size) in rev-vdW-DF2, 0.14 (23%) in r²SCAN+rVV10, 0.10 (17%) in optB88-vdW and 0.08 (14%) in RPBE. Ours end where one more molecule binds by under 30 kT, partly at assumed temperatures, and Cl's and Br's were 56% and 31% too dense in rev-vdW-DF2, though slow sticking may limit the measured ones. Against 2 measured falls of binding with coverage on Ru, the mean absolute error was 0.18 eV (41% of the mean size) in rev-vdW-DF2, 0.15 (34%) in r²SCAN+rVV10, 0.18 (40%) in optB88-vdW and 0.07 (16%) in RPBE. So rev-vdW-DF2 met our pass mark (20% in the layers, and 0.2 eV and 50% in the falls). No measured case was of a large ligand, or on Mo or a compound.", "For 42 random fragments and faces, a search twice as long from another seed differed by 0.010 eV a copy on average over 216 counts (4% of their mean change with coverage), and 0.24 at worst, where no atom of the slab had moved by over 0.8 Å. Where one had, it was 0.037 eV a copy on average over 69 counts (11% of their mean change with coverage), and 0.23 at worst.", "In 54 random cases with no spin in the narrower cells, VASP's r²SCAN+rVV10 gave the changes in a copy's mean energy with coverage within 0.011 eV of this program's on average (2.4% of their mean size), and 0.05 eV at worst."], "search": "At each count the learned potential PET-MAD began 80 to 112 relaxations, of ordered and random arrangements and of changes to the lowest. Another learned potential also ranked the lowest, with short anneals. DFT relaxed up to 5 of each count, and a lower one may exist.", "reaction": "NO(g) → NO*", "how_to_read": "A further copy's energy is the mean for those added since the row before. Structures have z from the clean slab's highest atom. Only the last listed copy vibrates, with everything else still, and it needn't be a typical one.", "clean_face_in_rev-vdW-DF2": {"sides_Å": [[10.84, 0.0], [-2.71, 12.91]], "repeats_of_its_smallest_cell": 6, "work_function_eV": 4.3, "highest_atoms_Å": "Ti 2.71 0.00 -1.28; Ti 8.13 0.00 -1.28; Ti 5.42 4.30 -1.28; Ti 0.00 4.30 -1.28; Ti 2.71 8.61 -1.28; Ti 8.13 8.61 -1.28; Al 5.42 0.00 -1.10; Al 0.00 0.00 -1.10; Al 8.13 4.30 -1.10; Al 2.71 4.30 -1.10; Al 5.42 8.61 -1.10; Al 0.00 8.61 -1.10; Al 4.06 2.15 0.00; Al 9.49 2.15 0.00; Al 6.78 6.46 0.00; Al 1.36 6.46 0.00; Al 4.07 10.76 0.00; Al -1.36 10.76 0.00; Al 6.78 2.15 0.00; Al 1.35 2.15 0.00; Al -1.36 6.46 0.00; Al 4.07 6.46 0.00; Al 6.78 10.76 0.00; Al 1.36 10.76 0.00"}, "layers": [{"copies": 1, "per_nm²": 0.7, "each_further_copy_eV": {"rev-vdW-DF2": -3.08, "r²SCAN+rVV10": -3.02, "optB88-vdW": -3.19, "RPBE": -2.03, "range": "1.16 eV, 41% of their mean size (0.17 eV without RPBE)", "signs": "agree"}, "in_rev-vdW-DF2": {"copies_by_their_bonds": {"N to 2 Al and 1 Ti; O to 1 Al and 1 Ti": 1}, "bonds_to_the_slab_Å": {"N–Al": "1.90", "N–Ti": "2.06", "O–Al": "1.88", "O–Ti": "2.09"}, "mean_bader_charge_e": -2.32, "work_function_eV": 4.29, "largest_move_of_a_slab_atom_Å": 0.27, "the_last_copy's_wavenumbers_cm-1": "257 311 351 418 599 732", "structure_Å": "N 3.79 3.83 0.03; O 4.58 4.90 0.65"}}, {"copies": 4, "per_nm²": 2.9, "mean_of_all_copies_eV": {"rev-vdW-DF2": -3.04, "r²SCAN+rVV10": -3.0, "optB88-vdW": -3.16, "RPBE": -2.09}, "in_rev-vdW-DF2": {"copies_by_their_bonds": {"N to 2 Al and 1 Ti; O to 1 Al and 1 Ti": 3, "N to 2 Al and 1 Ti; O to 2 Al": 1}, "bonds_to_the_slab_Å": {"N–Al": "1.87 to 2.21", "N–Ti": "1.81 to 2.18", "O–Al": "1.87 to 1.95", "O–Ti": "2.10 to 2.22"}, "to_the_nearest_other_copy_Å": "2.94 to 3.31", "work_function_eV": 4.41, "largest_move_of_a_slab_atom_Å": 0.81, "the_last_copy_is_bonded": "N to 2 Al and 1 Ti; O to 2 Al", "the_last_copy's_wavenumbers_cm-1": "224 279 341 392 427 934", "structure_Å": "N 2.88 9.99 0.52; O 2.86 8.59 0.99; N 8.03 1.15 0.70; O 8.02 -0.28 0.95; N 9.20 3.75 0.01; O 9.98 4.85 0.62; N 5.33 5.42 0.43; O 5.40 6.51 1.42"}}, {"copies": 6, "per_nm²": 4.3, "mean_of_all_copies_eV": {"rev-vdW-DF2": -2.93, "r²SCAN+rVV10": -2.89, "optB88-vdW": -3.03, "RPBE": -2.04}, "in_rev-vdW-DF2": {"copies_by_their_bonds": {"N to 2 Al and 1 Ti; O to 1 Al and 1 Ti": 1, "N to 3 Al and 1 Ti; O to 1 Al": 1, "N to 1 Al and 1 Ti; O to 1 Al": 1, "N to 2 Al and 1 Ti; O to 1 Al": 1, "N to 2 Al and 1 Ti; O to 2 Al": 1, "N to 3 Al and 1 Ti; O to 1 Al and 1 Ti": 1}, "bonds_to_the_slab_Å": {"N–Al": "1.86 to 2.42", "N–Ti": "1.81 to 2.30", "O–Al": "1.78 to 1.95", "O–Ti": "2.09 to 2.19"}, "to_the_nearest_other_copy_Å": "2.87 to 4.15", "work_function_eV": 4.86, "largest_move_of_a_slab_atom_Å": 1.45, "the_last_copy_is_bonded": "N to 3 Al and 1 Ti; O to 1 Al and 1 Ti", "the_last_copy's_wavenumbers_cm-1": "235 317 328 420 557 696", "structure_Å": "N 0.07 5.57 0.62; O 0.02 4.15 0.97; N 2.81 9.75 0.67; O 3.37 8.96 1.82; N 5.06 5.31 0.38; O 4.50 6.00 1.40; N 2.68 0.99 0.60; O 3.53 1.55 1.62; N 8.29 1.00 0.46; O 8.19 2.10 1.43; N 6.19 7.98 0.17; O 7.13 9.00 0.69"}}, {"copies": 8, "per_nm²": 5.7, "mean_of_all_copies_eV": {"rev-vdW-DF2": -2.75, "r²SCAN+rVV10": -2.72, "optB88-vdW": -2.86, "RPBE": -1.82}, "in_rev-vdW-DF2": {"copies_by_their_bonds": {"N to 2 Al and 1 Ti; O to 1 Al": 4, "N to 2 Al and 1 Ti; O to 1 Al and 1 Ti": 2, "N to 2 Al and 1 Ti; O to 2 Al": 1, "N to 3 Al and 1 Ti; O to 1 Al and 1 Ti": 1}, "bonds_to_the_slab_Å": {"N–Al": "1.80 to 2.07", "N–Ti": "1.84 to 2.17", "O–Al": "1.78 to 1.92", "O–Ti": "2.13 to 2.17"}, "to_the_nearest_other_copy_Å": "2.52 to 3.27", "work_function_eV": 5.26, "largest_move_of_a_slab_atom_Å": 0.93, "the_last_copy_is_bonded": "N to 2 Al and 1 Ti; O to 1 Al", "the_last_copy's_wavenumbers_cm-1": "159 319 377 498 591 871", "structure_Å": "N 5.41 3.44 0.55; O 5.30 2.29 1.45; N 4.37 9.11 -0.03; O 3.86 7.96 0.71; N 0.97 7.72 0.10; O 1.52 8.90 0.82; N 7.83 9.96 0.57; O 8.64 10.05 1.79; N -0.06 5.14 0.62; O 0.69 5.11 1.87; N 8.21 1.14 0.49; O 9.23 1.32 1.54; N -1.64 12.50 0.00; O -0.82 13.60 0.62; N 8.37 7.36 0.55; O 7.45 7.03 1.63"}}], "denser_layers": "With 10 copies DFT's relaxations left no such layer: a copy broke up (4 starts). So the last row is where the search ended, and a real layer may saturate before or after it.", "lower_structures": ["In rev-vdW-DF2, with 4 in the cell, a start in which a copy broke up ended 6.79 eV a cell lower, so that layer is at best metastable.", "In rev-vdW-DF2, with 8 in the cell, a start in which a copy broke up ended 20.84 eV a cell lower, so that layer is at best metastable."], "doubts": ["Some of these results are doubtful; see the notes after them."], "notes_on_the_results": {"doubts": ["With 4, 6, 8 in the cell, atoms of the slab move by up to 1.4 Å, which the listed structures don't show. So those energies include a lifting of atoms or a rebuilding of the face, which wasn't searched for itself. They can lie several eV a cell above the lowest, so no further copy's energy is listed between such a row and the next."]}, "run_times": ["a search for a fragment's layers with the learned potential PET-MAD (108 atoms): 4,840 s on 16 vCPUs (AMD EPYC).", "anneals by molecular dynamics, and relaxations with a learned potential, and not DFT, 5 runs (86 to 104 atoms): 30 to 142 s each on one shared H100.", "relaxations with a learned potential, and not DFT, 5 runs (86 to 104 atoms): 1 to 7 s each on one shared H100.", "rev-vdW-DF2 relaxation of a slab in our DFT code, 23 runs (84 to 104 atoms): 22 to 593 s each on 16 vCPUs (AMD EPYC, Intel Xeon).", "rev-vdW-DF2 single point on a slab in our DFT code, with a search for lower electronic states, 6 runs (84 to 100 atoms): 16 to 295 s each on 16 vCPUs (AMD EPYC).", "r²SCAN+rVV10 single point on a slab in our DFT code, with a search for lower electronic states, 5 runs (84 to 100 atoms): 87 to 211 s each on 16 vCPUs (AMD EPYC).", "optB88-vdW single point on a slab in our DFT code, with a search for lower electronic states, 5 runs (84 to 100 atoms): 23 to 68 s each on 16 vCPUs (AMD EPYC, Intel Xeon).", "RPBE single point on a slab in our DFT code, with a search for lower electronic states, 5 runs (84 to 100 atoms): 21 to 54 s each on 16 vCPUs (AMD EPYC).", "rev-vdW-DF2 force constants of an adsorbate by finite differences in our DFT code, 4 runs (86 to 100 atoms): 209 to 262 s each on 16 vCPUs (AMD EPYC)."]}